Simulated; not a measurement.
{"series": "SiCl3*, on the clean faces of conductors", "what_changes": "the face", "about": "These values are gathered from the members' own records, and the series may have further members that aren't given here. A pair of members is compared in the methods that have both. The methods disagree on it if two put it in opposite orders, each by more than any stated margin, and it's otherwise too close to tell if one is within that margin. Signs are counted likewise. A percentage is null where the mean size is within the margin. Agreement between methods doesn't show that they're right.", "quantities": [{"quantity": "the energy of 3 HCl(g) + SiH4(g) → SiCl3* + 3.5 H2(g), in eV", "methods_and_checks": ["Plane-wave PAW DFT. rev-vdW-DF2 made the structures and vibrations, from starts that learned potentials proposed, and r²SCAN+rVV10, optB88-vdW and RPBE are single points on those structures. optB88-vdW is close kin to rev-vdW-DF2, so their agreement shows little, and RPBE has no dispersion, so it binds large fragments too weakly. A star marks what is adsorbed. Each fragment is alone in its cell on a clean face, where a film that grows is crowded and rough. Energies are electronic, with no zero-point energy unless they say so. Against 9 binding energies of H, O and small molecules on Ru, Rh and Ir, derived from measurements, the mean absolute error was 0.33 eV (29% of the mean size) in rev-vdW-DF2, 0.49 (43%) in r²SCAN+rVV10, 0.33 (29%) in optB88-vdW and 0.29 (25%) in RPBE. In rev-vdW-DF2, all of them were too strong. RPBE's error is mostly that of NH₃ and two alkanes, which it binds too weakly or not at all. In rev-vdW-DF2, 7 differences between them of over 0.2 eV (0.61 on average) were 25% off, and 100% had the right sign. So rev-vdW-DF2 missed our pass mark (0.2 eV and 25%, with differences under 50% off and 85% right in sign). Trends between faces are barely tested. No measured case had a halogen, a precursor or a large ligand, or was on Mo or a compound."], "members": [{"member": "C49-TiSi₂(021)", "rev-vdW-DF2": -3.22, "r²SCAN+rVV10": -3.39, "optB88-vdW": -3.35, "RPBE": -2.14}, {"member": "C54-TiSi₂(111)", "rev-vdW-DF2": -3.26, "r²SCAN+rVV10": -3.26, "optB88-vdW": -3.35, "RPBE": -2.09}, {"member": "C54-TiSi₂(131)", "note": "In DFT 1 of its 2 starts didn't stay whole, and the lowest of those became SiCl* + 2 Cl*, so this minimum may be a high and short-lived one, whose energy is no guide to how strongly the face binds it.", "rev-vdW-DF2": -4.48, "r²SCAN+rVV10": -4.49, "optB88-vdW": -4.54, "RPBE": -3.12}, {"member": "Co(0001)", "rev-vdW-DF2": -3.83, "r²SCAN+rVV10": -4.03, "optB88-vdW": -3.88, "RPBE": -2.42}, {"member": "CoSi(100)", "rev-vdW-DF2": -3.85, "r²SCAN+rVV10": -4.0, "optB88-vdW": -3.94, "RPBE": -2.67}, {"member": "CoSi₂(110)", "rev-vdW-DF2": -3.46, "r²SCAN+rVV10": -3.67, "optB88-vdW": -3.54, "RPBE": -2.31}, {"member": "CoSi₂(111)", "rev-vdW-DF2": -3.48, "r²SCAN+rVV10": -3.67, "optB88-vdW": -3.55, "RPBE": -2.31}, {"member": "Cu(111)", "rev-vdW-DF2": -3.12, "r²SCAN+rVV10": -3.46, "optB88-vdW": -3.25, "RPBE": -1.96}, {"member": "HfSi(210)", "rev-vdW-DF2": -4.28, "r²SCAN+rVV10": -4.3, "optB88-vdW": -4.38, "RPBE": -2.95}, {"member": "Ir(111)", "rev-vdW-DF2": -4.2, "r²SCAN+rVV10": -4.62, "optB88-vdW": -4.28, "RPBE": -2.86}, {"member": "IrSi(011)", "note": "In DFT 1 of its 5 starts didn't stay whole, and the lowest of those became SiCl2* + Cl*, so this minimum may be a high and short-lived one, whose energy is no guide to how strongly the face binds it.", "rev-vdW-DF2": -3.93, "r²SCAN+rVV10": -4.22, "optB88-vdW": -3.97, "RPBE": -2.68}, {"member": "Mo(110)", "note": "In DFT 1 of its 4 starts didn't stay whole, and the lowest of those became SiCl* + 2 Cl*, so this minimum may be a high and short-lived one, whose energy is no guide to how strongly the face binds it.", "rev-vdW-DF2": -4.47, "r²SCAN+rVV10": -4.69, "optB88-vdW": -4.52, "RPBE": -3.19}, {"member": "Mo(111)", "note": "In DFT 1 of its 2 starts didn't stay whole, and the lowest of those became 3 Cl* + Si*, so this minimum may be a high and short-lived one, whose energy is no guide to how strongly the face binds it.", "rev-vdW-DF2": -5.03, "r²SCAN+rVV10": -5.37, "optB88-vdW": -5.11, "RPBE": -3.78}, {"member": "Mo(321)", "note": "In DFT 2 of its 5 starts didn't stay whole, and the lowest of those became SiCl* + 2 Cl*, so this minimum may be a high and short-lived one, whose energy is no guide to how strongly the face binds it.", "rev-vdW-DF2": -3.77, "r²SCAN+rVV10": -3.85, "optB88-vdW": -3.92, "RPBE": -2.35}, {"member": "Mo₃Si(110)", "rev-vdW-DF2": -3.73, "r²SCAN+rVV10": -3.75, "optB88-vdW": -3.83, "RPBE": -2.56}, {"member": "Mo₅Si₃(110)", "note": "In DFT 1 of its 5 starts didn't stay whole, and the lowest of those became SiCl2* + Cl*, so this minimum may be a high and short-lived one, whose energy is no guide to how strongly the face binds it.", "rev-vdW-DF2": -3.56, "r²SCAN+rVV10": -3.62, "optB88-vdW": -3.65, "RPBE": -2.25}, {"member": "NbSi₂(10-12)", "rev-vdW-DF2": -3.3, "r²SCAN+rVV10": -3.3, "optB88-vdW": -3.36, "RPBE": -2.08}, {"member": "Ni(111)", "rev-vdW-DF2": -3.8, "r²SCAN+rVV10": -4.07, "optB88-vdW": -3.85, "RPBE": -2.32}, {"member": "NiSi(010)", "rev-vdW-DF2": -3.47, "r²SCAN+rVV10": -3.73, "optB88-vdW": -3.58, "RPBE": -2.3}, {"member": "NiSi(111)", "rev-vdW-DF2": -3.54, "r²SCAN+rVV10": -3.72, "optB88-vdW": -3.69, "RPBE": -2.54}, {"member": "NiSi₂(111)", "rev-vdW-DF2": -3.32, "r²SCAN+rVV10": -3.5, "optB88-vdW": -3.48, "RPBE": -2.31}, {"member": "PtSi(011)", "rev-vdW-DF2": -3.49, "r²SCAN+rVV10": -3.76, "optB88-vdW": -3.63, "RPBE": -2.57}, {"member": "Rh(100)", "note": "In DFT 2 of its 5 starts didn't stay whole, and the lowest of those became SiCl* + 2 Cl*, so this minimum may be a high and short-lived one, whose energy is no guide to how strongly the face binds it.", "rev-vdW-DF2": -4.42, "r²SCAN+rVV10": -4.85, "optB88-vdW": -4.45, "RPBE": -2.93}, {"member": "Rh(111)", "rev-vdW-DF2": -4.22, "r²SCAN+rVV10": -4.64, "optB88-vdW": -4.27, "RPBE": -2.77}, {"member": "Rh(211)", "note": "In DFT 2 of its 5 starts didn't stay whole, and the lowest of those became SiCl* + 2 Cl*, so this minimum may be a high and short-lived one, whose energy is no guide to how strongly the face binds it.", "rev-vdW-DF2": -4.56, "r²SCAN+rVV10": -5.05, "optB88-vdW": -4.55, "RPBE": -2.86}, {"member": "Ru(0001)", "rev-vdW-DF2": -4.46, "r²SCAN+rVV10": -4.83, "optB88-vdW": -4.48, "RPBE": -3.01}, {"member": "ScSi(010)", "note": "In DFT 1 of its 5 starts didn't stay whole, and the lowest of those became SiCl2* + Cl*, so this minimum may be a high and short-lived one, whose energy is no guide to how strongly the face binds it.", "rev-vdW-DF2": -4.71, "r²SCAN+rVV10": -4.73, "optB88-vdW": -4.9, "RPBE": -3.55}, {"member": "TaSi₂(10-12)", "rev-vdW-DF2": -3.29, "r²SCAN+rVV10": -3.36, "optB88-vdW": -3.39, "RPBE": -2.18}, {"member": "TiSi(210)", "rev-vdW-DF2": -4.01, "r²SCAN+rVV10": -3.98, "optB88-vdW": -4.09, "RPBE": -2.63}, {"member": "Ti₅Si₃(0001)", "note": "It has no spin in r²SCAN+rVV10, which would make the slab a stronger magnet. Its energy includes rev-vdW-DF2's change with spin less the clean slab's, of -0.01 eV. It had the program's warning on its electronic state: unconfirmed state.", "rev-vdW-DF2": -5.14, "r²SCAN+rVV10": -5.3, "optB88-vdW": -5.15, "RPBE": -3.64}, {"member": "W(110)", "note": "In DFT 1 of its 5 starts didn't stay whole, and the lowest of those became SiCl* + 2 Cl*, so this minimum may be a high and short-lived one, whose energy is no guide to how strongly the face binds it.", "rev-vdW-DF2": -4.44, "r²SCAN+rVV10": -4.71, "optB88-vdW": -4.47, "RPBE": -3.15}, {"member": "ZrSi₂(021)", "rev-vdW-DF2": -3.53, "r²SCAN+rVV10": -3.7, "optB88-vdW": -3.64, "RPBE": -2.37}, {"member": "hexagonal MoSi₂(10-11)", "rev-vdW-DF2": -3.07, "r²SCAN+rVV10": -3.15, "optB88-vdW": -3.21, "RPBE": -1.99}, {"member": "tetragonal MoSi₂(110)", "rev-vdW-DF2": -3.99, "r²SCAN+rVV10": -3.94, "optB88-vdW": -4.03, "RPBE": -2.56}, {"member": "tetragonal MoSi₂(112)", "note": "In DFT 1 of its 5 starts didn't stay whole, and the lowest of those became SiCl2* + Cl*, so this minimum may be a high and short-lived one, whose energy is no guide to how strongly the face binds it.", "rev-vdW-DF2": -3.52, "r²SCAN+rVV10": -3.68, "optB88-vdW": -3.67, "RPBE": -2.63}, {"member": "δ-Ni₂Si(100)", "rev-vdW-DF2": -3.96, "r²SCAN+rVV10": -4.23, "optB88-vdW": -4.04, "RPBE": -2.81}], "agreement": {"margin": 0.05, "all methods but RPBE": {"on_each_member's_sign": {"agree": 36, "disagree": 0}, "on_each_pair's_order": {"agree": 537, "disagree": 27, "too_close_to_tell": 66}}, "all methods": {"on_each_member's_sign": {"agree": 36, "disagree": 0}, "on_each_pair's_order": {"agree": 496, "disagree": 54, "too_close_to_tell": 80}}, "r²SCAN+rVV10 against rev-vdW-DF2": {"on_each_member's_sign": {"agree": 36, "disagree": 0}, "on_each_pair's_order": {"agree": 545, "disagree": 22, "too_close_to_tell": 63}, "mean_difference": -0.186, "mean_absolute_difference_as_percent_of_the_mean_size": 4.9, "mean_absolute_difference_in_changes_between_members_as_percent_of_their_mean_size": 26.8}, "optB88-vdW against rev-vdW-DF2": {"on_each_member's_sign": {"agree": 36, "disagree": 0}, "on_each_pair's_order": {"agree": 574, "disagree": 0, "too_close_to_tell": 56}, "mean_difference": -0.0856, "mean_absolute_difference_as_percent_of_the_mean_size": 2.2, "mean_absolute_difference_in_changes_between_members_as_percent_of_their_mean_size": 8.7}, "RPBE against rev-vdW-DF2": {"on_each_member's_sign": {"agree": 36, "disagree": 0}, "on_each_pair's_order": {"agree": 527, "disagree": 27, "too_close_to_tell": 76}, "mean_difference": 1.25, "mean_absolute_difference_as_percent_of_the_mean_size": 32.2, "mean_absolute_difference_in_changes_between_members_as_percent_of_their_mean_size": 32.4}}}]}